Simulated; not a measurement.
{"formula": "Ti2MnNiIr2Ga2", "space_group": "P-4m2", "property": "magnetic ordering temperature, exchange couplings and magnons", "method": {"name": "r²SCAN linear response, with a classical Monte Carlo", "program": "The DFT code and UppASD 6.0.2"}, "notes": ["The spins are turned slightly, with all the electrons free to relax, and the energy is mapped on E = −Σ J e·e over pairs of unit vectors, so a positive J favours parallel spins.", "The model leaves out anisotropy, which can hold a collinear order against a small gain.", "The Curie–Weiss temperature is much rougher than an ordering temperature, and can have the wrong sign where couplings compete.", "A coupling's neighbours are the number of such pairs that an atom of its first site has, on average.", "An element's sites are numbered as they come in the structure.", "The values leave out spin–orbit coupling.", "The remaining notes are on the crystal's structure and ground state.", "r²SCAN can give a metal moments that are too large, or that the real one lacks, and can choose the wrong order."], "caution": "Some of these results are doubtful; see the notes after them.", "values": {"curie_temperature_K": null, "mean_field_temperature_K": null, "curie_weiss_temperature_K": -27, "model_keeps_the_order": false, "magnon_bandwidth_meV": null, "mean_spins_with_what_they_induce_μB": {"Mn": 2.55}, "chief_couplings": [{"pair": "Mn–Mn", "distance_Å": 4.01, "neighbours": 4, "J_meV": 12.3}, {"pair": "Mn–Mn", "distance_Å": 5.67, "neighbours": 4, "J_meV": -14.7}, {"pair": "Mn–Mn", "distance_Å": 6.92, "neighbours": 2, "J_meV": -12.1}, {"pair": "Mn–Mn", "distance_Å": 8.0, "neighbours": 8, "J_meV": -1.8}, {"pair": "Mn–Mn", "distance_Å": 8.95, "neighbours": 8, "J_meV": 2.0}, {"pair": "Mn–Mn", "distance_Å": 10.6, "neighbours": 8, "J_meV": 0.8}]}, "structure": {"cell": {"a": 4.011, "c": 6.924}, "sites": [["Ti", "2g", 0, 0.5, 0.2606], ["Mn", "1a", 0, 0, 0], ["Ni", "1c", 0.5, 0.5, 0.5], ["Ir", "1b", 0.5, 0.5, 0], ["Ir", "1d", 0, 0, 0.5], ["Ga", "2g", 0, 0.5, 0.7435]], "relaxed_in": "r²SCAN", "starting_structure": "a calculated one from the Open Quantum Materials Database"}, "ground_state": {"method": "r²SCAN", "program": "dft", "energy_above_hull_meV_per_atom": 44, "magnetic_order": "ferrimagnetic"}, "notes_on_the_results": {"notes": ["In this calculation it is a metal. The moments on Ti (0.16 μB), Ni (0.54 μB) and Ir1 (0.10 μB) count as induced, and not as spins. Induced moments are by Hirshfeld's partitioning.", "All of one atom's couplings add up to: Mn −6.94 meV. The model fades them out between 12 and 24 Å, and each sum is of the faded ones, though the chief couplings are given whole. Couplings that aren't listed change these sums markedly.", "Cooled in UppASD, the model ends in another collinear order, 47 meV per spin below this order. In that state the Mn–Mn pairs at 4.01 Å that are parallel in this order have a mean cosine of 0.00, and the Mn–Mn pairs at 5.67 Å that are parallel in this order have a mean cosine of −1.00.", "In a classical Monte Carlo (UppASD) the cooled state orders at 213 K, against 336 K in mean field. Since that state isn't the collinear order that was calculated, neither of its temperatures is given as a value. Couplings from small turns may not hold so far from the calculated order, so they suggest only that turning some spins would lower it.", "The response is on a k-mesh of 864 points, with a smearing of 0.1 eV.", "A metal's distant couplings converge slowly. In our test on 142 metals of up to 16 atoms, by the force theorem, a k-mesh 1.5 times as fine, with the couplings faded out by 36 Å, changed the mean-field temperature by a median 1%. It changed those stiffnesses and magnon speeds that we would give as values by a median 3%, and one in ten by over 14%, and it reversed the order's stability against small turns in 9 of the metals.", "The remaining notes are on the crystal's structure and ground state.", "The crystal's relaxation moved far from the starting structure."]}, "run_times": {"this_property": ["r²SCAN single point (8 atoms, 128 k-points, spin-polarised, light settings): 9 s on 4 vCPUs (AMD EPYC).", "r²SCAN single point with exchange couplings (8 atoms, 864 k-points, spin-polarised): 7.0 min on 16 vCPUs (Intel Xeon).", "UppASD, classical Heisenberg Monte Carlo temperature scan with the model's ground state (1 spin and 249 couplings per cell, supercells of some thousands of spins): 6.0 min on 2 vCPUs (AMD EPYC).", "Together these used 2.1 vCPU-hours."]}}